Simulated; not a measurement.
{"formula": "C3H8NaO6P", "space_group": "P2_1/c", "property": "relaxed structure and formation energy", "method": {"name": "r²SCAN+rVV10", "program": "dft", "known_error": "On molecular and organic crystals with hydrogen in our tests, none with a Hubbard U, it put 14 formation energies 0.1 eV per atom below their measured enthalpies, and made volumes 5% too small, on average. Its competing phases and elements may have used any of our builds. Put on one zero, their energies agreed within 0.13 meV per atom in nine of ten, but about one magnetic run in fifty ended in another state."}, "notes": ["The hull is built from a list of measured and predicted phases of these elements, in the same method. Most of those were relaxed by a learned potential and then loosely by DFT, which in a few left the potential's cell as it was.", "The formation energy leaves out zero-point energy, which matters with so much hydrogen.", "An organic compound can lie far above the hull and still keep, since its bonds change only over high barriers.", "The groups are judged by their atoms' distances, and leave out bonds to metals.", "A label such as H1 counts that element's sites, in the structure's order.", "The formation energy is relative to bcc Na, H₂ molecules, graphite, black P (measured enthalpies usually start from red P or else from white P, which lies higher) and O₂ molecules.", "Our list of phases has no other structure of this formula, so none was compared.", "The gap in r²SCAN+rVV10 is typically 20 to 30% too narrow, by our tests."], "structure": {"cell": {"a": 5.876, "b": 9.464, "c": 13.569, "beta": 113.46}, "sites": [["Na", "4e", 0.167, 0.0128, 0.141], ["H", "4e", 0.051, 0.0053, 0.5973], ["H", "4e", 0.0413, 0.0131, 0.2953], ["H", "4e", 0.1131, 0.2084, 0.7638], ["H", "4e", 0.264, 0.0315, 0.428], ["H", "4e", 0.2832, 0.1227, 0.952], ["H", "4e", 0.3305, 0.0187, 0.8752], ["H", "4e", 0.3736, 0.7256, 0.1402], ["H", "4e", 0.3891, 0.1274, 0.5814], ["C", "4e", 0.0994, 0.5268, 0.8769], ["C", "4e", 0.1508, 0.685, 0.8806], ["C", "4e", 0.1981, 0.7467, 0.9899], ["P", "4e", 0.432, 0.7238, 0.8521], ["O", "4e", 0.0498, 0.2383, 0.1956], ["O", "4e", 0.1022, 0.6432, 0.5004], ["O", "4e", 0.2213, 0.0969, 0.8764], ["O", "4e", 0.3551, 0.674, 0.0713], ["O", "4e", 0.3677, 0.6853, 0.7364], ["O", "4e", 0.4813, 0.1278, 0.111]], "relaxed_in": "r²SCAN+rVV10", "before_relaxation": {"source": "a measured one from the Crystallography Open Database", "space_group": "P2_1/c", "cell": {"a": 6.011, "b": 9.505, "c": 13.685, "beta": 112.52}, "sites": [["Na", "4e", 0.1708, 0.0149, 0.1405], ["H", "4e", 0.03, 0.01, 0.599], ["H", "4e", 0.062, 0.009, 0.311], ["H", "4e", 0.088, 0.218, 0.746], ["H", "4e", 0.252, 0.021, 0.429], ["H", "4e", 0.259, 0.126, 0.939], ["H", "4e", 0.301, 0.028, 0.869], ["H", "4e", 0.366, 0.723, 0.128], ["H", "4e", 0.4167, 0.13, 0.5917], ["C", "4e", 0.1031, 0.5285, 0.8796], ["C", "4e", 0.1557, 0.6863, 0.8818], ["C", "4e", 0.1966, 0.7493, 0.989], ["P", "4e", 0.4266, 0.7228, 0.8506], ["O", "4e", 0.0413, 0.2374, 0.1931], ["O", "4e", 0.0967, 0.6444, 0.5], ["O", "4e", 0.2152, 0.095, 0.8738], ["O", "4e", 0.3533, 0.6788, 0.0693], ["O", "4e", 0.3629, 0.6844, 0.7367], ["O", "4e", 0.4858, 0.1309, 0.1134]]}}, "values": {"formation_energy_eV_per_atom": -1.019, "energy_above_hull_meV_per_atom": 176, "cohesive_energy_eV_per_atom": 4.37, "band_gap_eV": 4.81, "gap_is_direct": true, "least_direct_gap_eV": 4.81, "density_g_per_cm3": 1.86, "volume_Å3_per_atom": 9.11, "magnetic_order": "none", "covalent_groups_of_non_metals_per_formula_unit": {"C3H6O5P": 1, "H2O": 1}, "dimensions_of_bonding": 3, "is_polar": false, "nearest_neighbours_Å": {"H–O": 0.97, "H–C": 1.09, "C–O": 1.22, "H–P": 1.41, "P–O": 1.51, "Na–O": 2.3}, "neighbours": {"Na": "6 O at 2.30 to 2.45 Å", "H1, H2 and H4": "1 C at 1.09 Å", "H3": "1 O at 0.99 Å, facing 1 O at 1.75 Å (O–H···O 174°)", "H5": "1 O at 0.97 Å, facing 1 O at 2.00 Å (O–H···O 163°)", "H6 and H7": "1 O at 0.98 to 1.02 Å, facing 1 O at 1.56 to 1.74 Å (O–H···O 172°)", "H8": "1 P at 1.41 Å", "C1": "3 H at 1.09 Å and 1 C at 1.52 Å", "C2": "1 O at 1.42 Å, 2 C at 1.51 and 1.52 Å and 1 P at 1.88 Å", "C3": "2 O at 1.22 and 1.32 Å (123° apart) and 1 C at 1.51 Å", "P": "1 H at 1.41 Å, 2 O at 1.51 Å (O–P–O 119°) and 1 C at 1.88 Å", "O1": "1 H at 0.99 Å, 1 C at 1.42 Å and 1 Na at 2.45 Å", "O2": "1 C at 1.22 Å and 2 Na at 2.30 and 2.32 Å", "O3": "2 H at 0.97 and 0.98 Å (104° apart) and 1 Na at 2.43 Å", "O4": "1 H at 1.02 Å and 1 C at 1.32 Å", "O5 and O6": "1 P at 1.51 Å and 1 Na at 2.32 Å"}, "shortest_distances_of_other_pairs_Å": {"Na–Na": 3.55}, "lowest_mixture_of_other_formulas": [{"formula": "NaH2PO4·2H2O", "space_group": "P2_12_12_1", "share_of_atoms": 0.737, "formation_energy_eV_per_atom": -1.575, "structure_is_from": "the Materials Project"}, {"formula": "CH4", "space_group": "I-43m", "share_of_atoms": 0.132, "formation_energy_eV_per_atom": -0.258, "structure_is_from": "the Materials Project"}, {"formula": "C", "share_of_atoms": 0.132}], "energy_above_that_mixture_meV_per_atom": 176}, "measured": ["Measured at 150 K: a = 6.011 Å, b = 9.505 Å, c = 13.685 Å and β = 112.52° (Bryant et al., Chemical communications (Cambridge, England), 2010; COD 7105606). The relaxed volume is 4.2% smaller. In the measured cell, the relaxed fractional coordinates put every atom but H within 0.06 Å of its measured place, and every H within 0.25 Å. A measured place of H is often rough, above all where it was found with X-rays, which hardly see H and put it too near the atom that it is bonded to."], "notes_on_the_results": {"notes": ["DFT reaches this structure both by itself and after a learned potential has taken the relaxation's first steps. No distortion of lower symmetry was looked for, except any that an order of spins or orbitals brings, so the crystal may be unstable against one.", "Through its 6 O, Na shares an edge with 1 Na. That count leaves out C and P.", "No moments survive from a start with parallel spins.", "The band gap is direct, at the zone-boundary point k = (0.5, 0, 0). Here k is in the reciprocal axes of the conventional cell."]}, "run_times": {"relaxation_and_ground_state": ["The learned potential PET-MAD, first guess at the structure, which DFT may not use (76 atoms): 33 s on 4 vCPUs (AMD EPYC).", "r²SCAN+rVV10 single point, 3 runs (76 atoms): from 19 s to 23 s (both of those: 16 k-points, spin-polarised) on 16 vCPUs (AMD EPYC), summing to 63 s.", "r²SCAN+rVV10 relaxation, 2 runs (76 atoms): 28 s (16 k-points, 10 steps) and 30 s (8 k-points, 12 steps) on 16 vCPUs (AMD EPYC).", "r²SCAN+rVV10 single point with band energies, 3 runs (76 atoms, 16 k-points): from 20 s (bands at 25 k-points) to 29 s (bands at 69 k-points) on 16 vCPUs (AMD EPYC), summing to 75 s.", "Together these used 54 vCPU-minutes."]}}